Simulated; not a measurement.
{"formula": "Ba3Mn2TaO9", "space_group": "C2/m", "property": "refractive index and optical absorption", "method": {"name": "r²SCAN+U by independent particles, moved to HSE06's gap, without excitons, local fields, phonons or spin–orbit coupling", "program": "dft", "known_error": "We have no test on magnets, and in our tests on 54 other crystals with direct gaps over 1.2 eV, it missed the refractive index measured below the gap by 3% on average."}, "notes": ["In a magnet one shift for all transitions is crude, and those within an ion's own shell, which colour many such crystals, are missing.", "The onsets share the error of HSE06's gap. In our tests on 44 magnetic insulators of 3d metals, HSE06 missed the measured gap, mostly an edge of absorption, by 0.7 eV on average, and was usually too wide.", "The remaining notes are on the crystal's structure and ground state.", "In our tests on oxides, the gap in r²SCAN with a U missed measured ones by 0.5 eV on average, and was about as often too wide as too narrow.", "r²SCAN+U can choose the wrong magnetic order, or give one to a crystal that really has none."], "caution": "The crystal's structure or ground state is in some doubt; see the notes after the results.", "structure": {"cell": {"a": 9.983, "b": 5.57, "c": 6.957, "beta": 92.72}, "sites": [["Ba", "2a", 0, 0, 0], ["Ba", "4i", 0.3324, 0, 0.674], ["Mn", "4i", 0.3347, 0, 0.1586], ["Ta", "2c", 0, 0, 0.5], ["O", "2b", 0, 0.5, 0], ["O", "4e", 0.25, 0.25, 0], ["O", "4i", 0.1589, 0, 0.3418], ["O", "8j", 0.0849, 0.2543, 0.6698]], "relaxed_in": "r²SCAN+U (U = 1.7 eV on Mn)", "starting_structure": "a calculated one from the Alexandria database"}, "values": {"refractive_index_at_long_wavelengths": 2.56, "electronic_permittivity": 6.64, "refractive_index_at_589_nm": 2.82, "refractive_index_at_589_nm_by_polarisation": {"at 43° from c": 3.12, "along b": 2.61, "at 45° from a": 2.72}, "birefringence_at_long_wavelengths": 0.537, "birefringence_at_589_nm": 0.511, "abbe_number": null, "onset_of_direct_absorption_at_1_per_μm_eV": 1.8, "onset_above_band_gap_eV": 0.04, "onset_of_direct_absorption_at_10_per_μm_eV": 1.89, "direct_absorption_at_589_nm_per_μm": 27, "efficiency_of_an_ideal_solar_cell_0.5_μm_thick_by_direct_absorption_percent": 26.6}, "ground_state": {"method": "r²SCAN+U", "program": "dft", "energy_above_hull_meV_per_atom": 36, "magnetic_order": "antiferromagnetic"}, "notes_on_the_results": {"notes": ["Every transition is moved up by 0.76 eV, which makes the least direct gap 1.78 eV, as in HSE06. That is also its band gap, to within 0.02 eV.", "The transition across r²SCAN+U's least direct gap is weak: its Kane energy 2|p|²/m is 0.03 eV, as a mean over polarisations. The first transition at that point whose mean Kane energy is 1 eV or more lies 0.10 eV higher.", "Some polarisation reaches 1 per μm at 1.78 eV, and at 2.09 eV all of them do, a spread of 0.31 eV. The first polarisation lies at 40° from a and the last at 38° from c, 85° apart.", "Up to 9 eV, the mean ε₂, smoothed, has peaks of 9.1 at 2.0 eV, 7.5 at 5.5 eV and 4.9 at 6.9 eV.", "Light of 589 nm lies above the direct gap, so the index there is the real part of a complex one, which we haven't tested and which can change fast with the wavelength. The mean index doesn't rise from 656 nm to 486, where it is 3.82 and 2.29, so it has no Abbe number.", "The mean indices, the absorption, its onsets and the efficiency are from n and k averaged over the three principal polarisations, whose permittivities are the eigenvalues of the complex tensor. The electronic permittivity is the mean of those eigenvalues in the static limit, and so needn't be the mean index squared. At 589 nm the three polarisations have indices of 2.61, 2.66 and 3.18, and coefficients 4πk/λ of 1.4, 1.7 and 77 per μm. The principal polarisations aren't all linear here, so their indices differ from those of linear ones, which give the birefringence. The onsets that are given for single polarisations are for linear ones, which needn't be these. Where the polarisations differ much, a real film or powder can be far from their mean, depending on its grains' size and orientation. Strong transitions at lower photon energies push at least one polarisation's ε₁ near or below zero there. Local fields and those transitions' lifetimes would move and weaken that resonance, so the values at this wavelength are only rough.", "Sunlight (AM1.5G) offers 20.7 mA/cm² above the band gap of 1.76 eV, of which a film 500 nm thick on a mirror, with no reflection at its front, absorbs 19.8. With only the radiative loss of a perfect absorber with that gap, a film's efficiency would be 26.6%.", "The remaining notes are on the crystal's structure and ground state.", "The crystal's relaxation began in space group P-3m1 with 15 atoms in the primitive cell, and didn't keep that symmetry.", "Against the structure on which the magnetic orders were first compared, the lowest one's relaxation strains the crystal by up to 3.4% and shifts atoms by up to 0.09 Å."]}, "run_times": {"this_property": ["HSE06 single point with band energies (30 atoms, 18 k-points, bands at 8 k-points, spin-polarised): 65 s on 16 vCPUs (AMD EPYC).", "r²SCAN+U single point with independent-particle optics, 2 runs (30 atoms, 120 k-points, spin-polarised): 2.2 min (1 k-point for the optics, 98 empty bands) and 1.7 h (145 empty bands) on 16 vCPUs (AMD EPYC).", "Together these used 28 vCPU-hours."]}}